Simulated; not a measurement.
{"formula": "TaCrAlC", "space_group": "P6_3mc", "property": "Bader charges", "method": {"name": "r²SCAN, with Bader's analysis of the density", "program": "our DFT code", "known_error": "In our tests on over 100 crystals, our DFT code's and VASP's mean charges of an element differed by 0.01 e in the median, and by about 0.3 e at most, in perchlorates, where our DFT code's match a calculation with all the electrons."}, "notes": ["A Bader charge is not an oxidation state: in a salt it's usually smaller, and in an alloy it also counts how the atoms share the space.", "Our own script averages the atoms' charges, and gives any maximum of the density on a bond between two like atoms of a non-metal or metalloid to those atoms.", "Electrons between the atoms, as in an electride, count as an atom's unless the density has a maximum there.", "The values leave out spin–orbit coupling.", "The remaining notes are on the crystal's structure and ground state.", "r²SCAN puts the magnetic metals Cr, Fe and Co too low in energy beside many of their compounds, so one that has been made can seem unstable, most of all where that element is among its competing phases.", "A non-collinear magnetic order, of which none was calculated, may be lower.", "r²SCAN can give a metal moments that are too large, or that the real one lacks, and can choose the wrong order."], "caution": "The crystal's structure or ground state is in some doubt; see the notes after the results.", "values": {"mean_charges_e": {"Ta": 0.95, "Cr": 0.82, "Al": -0.02, "C": -1.75}, "mean_basin_volumes_Å3": {"Ta": 14.9, "Cr": 11.0, "Al": 16.3, "C": 10.4}}, "structure": {"cell": {"a": 3.005, "c": 13.459}, "sites": [["Ta", "2b", "1/3", "2/3", 0], ["Cr", "2b", "1/3", "2/3", 0.3274], ["Al", "2b", "1/3", "2/3", 0.6683], ["C", "2a", 0, 0, 0.4017]], "relaxed_in": "r²SCAN", "starting_structure": "a calculated one from the Open Quantum Materials Database"}, "ground_state": {"method": "r²SCAN", "program": "our DFT code", "energy_above_hull_meV_per_atom": 150, "magnetic_order": "antiferromagnetic"}, "notes_on_the_results": {"notes": ["The remaining notes are on the crystal's structure and ground state.", "In its magnetic order, a distortion shifts atoms by up to 0.03 Å, which is averaged out in the structure that is given."]}, "run_times": {"this_property": ["Our DFT code, r²SCAN single point with Bader charges (32 atoms, 256 k-points, spin-polarised): 74 s on 16 vCPUs (AMD EPYC)."]}}